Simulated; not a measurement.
{"title": "Electromigration barriers: the Al vacancy on Al3Ta(101)", "crystal": {"formula": "Al3Ta", "structure": "D022", "space group": "I4/mmm (139)", "r²SCAN conventional cell's edges in Å, and its angles": [3.835, 3.835, 8.504, 90.0, 90.0, 90.0]}, "face": "An ideal cut, bare and relaxed, with no search for a reconstruction or segregation. It has Al outermost. Of this plane's 4 ideal cuts it's the lowest in r²SCAN, at the exact composition. Those cuts are all between whole layers. A face with only part of its top layer wasn't among them, and can be lower.", "method": "Plane-wave PAW DFT, in a periodic slab of 88 atoms, 8.7 Å thick, with its lowest layers held, about 15 Å of vacuum and a dipole correction, at the perfect crystal's lattice at 0 K, with no spin–orbit coupling or zero-point energy. The learned potential PET-MAD proposed the starting structures, and gives none of the values. Structures and vibrations are r²SCAN's, without spin, with 0.25 eV of Gaussian smearing and k-points about 0.26 Å⁻¹ apart. Energies are single points on an interpolated mesh that is twice as fine, extrapolated from 0.15 eV of smearing to none, each with a search for lower electronic and magnetic states at 0.41 Å⁻¹. PBEsol and RPBE take those structures, scaled to their own volumes of the crystal. The smooth cutoff's middle is 360 eV in r²SCAN and 360 eV in the others. The vibrations of the saddle of hop 2 were run separately, in 5 minutes on an H100, and aren't among its listed runs.", "lab_check": "This method missed its lab check. The main method differed from 11 measured barriers of a metal's own adatom, on faces of Al, Cu, Ir, Rh and W, by 22% on average (9 too high), and gave no value for 1 more. Our limit for passing is 20%. Vacancies, formation energies and compounds' faces are unchecked.", "our_tests": "In r²SCAN, on pure metals, larger slabs moved 47 defects' easiest barriers on average by 5% of their mean size (0.29 eV at most, and 8 by over 10%), their formation energies by 10% (0.22 eV, and 22), and 39 activation energies by 4% (0.28 eV, and 7). Denser k-points moved barriers and activation energies by under 1% on average, and δD's prefactor by up to twofold. Compounds' faces weren't tested so. A search can miss a lower form or route. ", "about": "As this defect travels it carries 1 Al atom the other way. A migration barrier is the highest saddle of the lowest route found on which the defect advances without end, over the lowest form that has the same atoms, which needn't lie on that route. How much it carries depends on its number too, so the activation energy adds its formation energy, with atoms taken from or given to the bulk. That is an effective energy at 300 °C, with the chemical potentials that the bulk's single defects set at the exact composition. δD is its number per area in equilibrium, with its vibrations' entropy, times its diffusion coefficient and an atom's volume, on a terrace with no steps or thermal expansion. Neither δD nor the activation energy is given where it forms for under 0.15 eV in this slab, since a face with so cheap a defect wouldn't stay as it was cut. Rates are from classical harmonic transition-state theory, with the forms in equilibrium with each other, and are poor for barriers under about 0.15 eV. All methods use r²SCAN's vibrations of all the free atoms, in which any mode under 0.9 THz counts as that, but for a saddle's unstable one. Diffusion is that of a walk on the listed hops. A hop with no prefactor of its own takes that of r²SCAN's limiting one, and a form with no vibrations of its own takes the entropy of r²SCAN's lowest. The walk's count of parallel paths can be threefold off. The temperatures stand for a working chip, an accelerated test and the hottest step in making its wiring, at zero pressure. The current's force isn't calculated here. Lengths are in Å, volumes in Å³, charges in e and moments in μB. Bader charges are rough, and are left out where the program found their basins unstable.", "search": {"about": "The potential tried hops of near atoms of either element into an empty site, and of two in a chain where one alone fell back. The defect had to stay within about 5 Å across, with at most three further misplaced atoms or empty sites, and no deeper than 1.6 Å. That width left out its displaced neighbours. A second search, from another seed, went on from the first. It sought no saddle over 7 eV. r²SCAN screened the likely hops by single points, and refined the lowest routes by climbing-image elastic bands.", "on the potential": {"forms": 2, "elastic bands": 19}, "in r²SCAN": {"single points": 8, "relaxations": 2, "elastic bands": 5}}, "supercell": [[7.6705, -9.3292, 0.0], [7.6705, 9.3292, 0.0], [0.0, 0.0, 24.0]], "top layers of the clean face, in r²SCAN": {"Al": {"mean Bader charge": 0.1}}, "forms, with energies over each method's lowest": [{"form": 1, "energy, eV": {"r²SCAN": 0.0, "PBEsol": 0.0, "RPBE": 0.0}, "in r²SCAN": {"parts": [{"part": "Al vacancy", "site's depth under the top": 0.0, "neighbours": {"Al": "2 at 2.56, 2 at 2.98, 1 at 3.03", "Ta": "1 at 2.81"}, "neighbours in the perfect cell": {"Al": "2 at 2.67, 1 at 2.74, 2 at 2.84", "Ta": "1 at 2.80"}}], "structure": {"elements, in order": "Al24Ta8Al47Ta8", "positions": [[3.8353, 0.4269, 6.5], [9.5881, -6.9642, 7.374], [3.8353, 4.3032, 8.2481], [7.6705, 0.4269, 6.5], [5.7529, 2.365, 7.374], [7.6705, 4.3032, 8.2481], [9.5882, 5.0915, 6.5], [7.6705, 7.0296, 7.374], [1.9176, -0.3614, 8.2481], [9.5882, -4.2377, 6.5], [7.6705, -2.2996, 7.374], [9.5882, -0.3614, 8.2481], [11.5058, 0.4269, 6.5], [9.5881, 2.365, 7.374], [11.5058, 4.3032, 8.2481], [5.7529, -4.2377, 6.5], [3.8353, -2.2996, 7.374], [5.7529, -0.3614, 8.2481], [5.7529, 5.0915, 6.5], [11.5058, -2.2996, 7.374], [13.4234, -0.3614, 8.2481], [7.6705, -8.9023, 6.5], [5.7529, -6.9642, 7.374], [7.6705, -5.026, 8.2481], [3.8353, 1.5767, 9.1221], [7.6705, 1.5767, 9.1221], [9.5881, 6.2413, 9.1221], [9.5882, -3.0879, 9.1221], [11.5058, 1.5767, 9.1221], [5.7529, -3.0879, 9.1221], [5.7529, 6.2413, 9.1221], [7.6705, -7.7525, 9.1221], [9.5875, -5.8133, 9.9961], [1.9121, 0.7916, 10.8884], [3.8352, 2.7349, 11.7799], [2.0024, 1.9369, 13.5361], [3.8351, 4.146, 14.4827], [5.7534, 3.5158, 9.9961], [5.7584, 0.7915, 10.8884], [7.65, 2.738, 11.8244], [5.668, 1.937, 13.5361], [7.6673, 3.9184, 14.5843], [7.8472, 1.2989, 15.0933], [7.6694, 8.1901, 9.9942], [7.6641, 5.4522, 10.8829], [1.9247, -1.919, 11.7431], [7.6535, 6.6167, 13.4841], [1.9227, -0.9617, 14.4201], [9.5689, 5.8109, 15.2326], [7.6717, -1.1391, 9.9941], [7.6769, -3.8769, 10.8829], [9.5828, -1.9132, 11.7654], [7.6877, -2.7125, 13.484], [9.6338, -0.766, 14.5722], [9.6114, -3.4003, 15.2152], [9.5678, 3.5191, 9.9909], [9.5832, 0.7914, 10.8707], [11.5058, 2.7654, 11.7104], [9.6798, 2.0094, 13.4199], [11.5059, 3.8936, 14.5755], [11.5057, 1.2228, 15.2053], [3.8352, -1.1372, 9.9878], [3.8353, -3.8748, 10.8668], [5.7458, -1.919, 11.743], [3.8353, -2.7211, 13.4866], [5.7479, -0.9617, 14.42], [5.7723, -3.5182, 15.2326], [11.5057, -1.1461, 9.9869], [11.5057, -3.87, 10.8795], [13.4287, -1.9132, 11.7654], [11.5057, -2.6427, 13.4564], [13.3778, -0.7661, 14.5721], [5.7295, 5.9288, 15.2151], [5.7733, -5.8101, 9.991], [13.4284, 0.7914, 10.8707], [7.691, -6.5912, 11.8245], [13.3318, 2.0092, 13.4199], [7.6738, -5.4108, 14.5844], [7.494, -8.0305, 15.0932], [7.6583, -9.3118, 12.6741], [3.8353, 0.0164, 12.6199], [5.7459, 4.6758, 12.6425], [5.7506, -4.6329, 12.6362], [7.6828, 0.0174, 12.6741], [9.5905, 4.6963, 12.6362], [9.595, -4.6534, 12.6424], [11.5058, 0.022, 12.6036]]}}}, {"form": 2, "energy, eV": {"r²SCAN": 0.69, "PBEsol": 0.74, "RPBE": 0.61}, "in r²SCAN": {"parts": [{"part": "Al vacancy", "site's depth under the top": 0.0}, {"part": "Al vacancy", "site's depth under the top": 0.0}, {"part": "Al adatom", "height over the top": 0.62, "straight beneath": "Al, 5.8 down", "neighbours": {"Al": "1 at 2.55, 1 at 2.56, 1 at 2.65, 1 at 2.69"}}], "the parts' distances from each other": [5.04, 2.87, 2.78]}}], "hops, with energies likewise": [{"hop": 1, "from form": 1, "to form": 1, "moves": ["Al goes 2.62 Å, from Al's site to Al's site", "Al goes 2.62 Å, from Al's site to Al's site"], "saddle, eV": {"r²SCAN": 0.79, "PBEsol": 0.8, "RPBE": 0.63}, "r²SCAN Vineyard prefactor from form 1, THz": 3.2}, {"hop": 2, "from form": 1, "to form": 2, "moves": ["Al goes 2.91 Å, from Al's site to off the sites"], "saddle, eV": {"r²SCAN": 0.83, "PBEsol": 0.84, "RPBE": 0.73}, "r²SCAN Vineyard prefactor from form 1, THz": 8.3}, {"hop": 3, "from form": 1, "to form": 2, "moves": ["Al goes 2.84 Å, from Al's site to off the sites"], "saddle, eV": {"r²SCAN": 1.03, "PBEsol": 1.03, "RPBE": 0.93}, "r²SCAN Vineyard prefactor from form 1, THz": 10.0}, {"hop": 4, "from form": 1, "to form": 1, "moves": ["Al goes 3.09 Å, from Al's site to Al's site", "Al goes 3.03 Å, from Al's site to Al's site"], "saddle, eV": {"r²SCAN": 1.03, "PBEsol": 1.09, "RPBE": 0.92}, "r²SCAN Vineyard prefactor from form 1, THz": 2.7}], "directions": {"along [010]": {"the hops in one period of r²SCAN's route, each in some orientation and sense": [1], "limiting hop": {"r²SCAN": 1, "PBEsol": 1, "RPBE": 1}, "migration barrier, eV": {"r²SCAN": 0.79, "PBEsol": 0.8, "RPBE": 0.63, "spread": "0.17 eV, or 22% of their mean size"}, "activation energy, with its formation, eV": {"r²SCAN": 1.06, "PBEsol": 1.14, "RPBE": 0.91, "spread": "0.23 eV, or 22% of their mean size"}, "rates": {"r²SCAN unstable mode, i THz": 2.0, "r²SCAN Vineyard prefactor from form 1, in the fixed cell, THz": 3.2, "log10 of the passages over one such saddle each way, per second, over the number of defects in the lowest form": {"100 °C": {"r²SCAN": 1.8, "PBEsol": 1.7, "RPBE": 4.0, "spread": 2.3}, "300 °C": {"r²SCAN": 5.5, "PBEsol": 5.5, "RPBE": 7.0, "spread": 1.5}, "400 °C": {"r²SCAN": 6.6, "PBEsol": 6.5, "RPBE": 7.8, "spread": 1.3}}}, "log10 of the defect's own diffusion coefficient at 300 °C, in cm²/s": {"r²SCAN": -9.3, "PBEsol": -9.3, "RPBE": -7.9}, "log10 of δD, in cm³/s": {"100 °C": {"r²SCAN": -25.5, "PBEsol": -26.5, "RPBE": -23.4, "spread": 3.1}, "300 °C": {"r²SCAN": -20.4, "PBEsol": -21.1, "RPBE": -19.1, "spread": 2.0}, "400 °C": {"r²SCAN": -19.0, "PBEsol": -19.6, "RPBE": -17.9, "spread": 1.7}}, "limiting saddle, in r²SCAN": {"moving atoms": [{"element": "Al", "off the straight line": 0.22, "neighbours": {"Al": "1 at 2.57, 1 at 2.60, 1 at 2.72, 1 at 2.81, 1 at 2.93", "Ta": "1 at 2.66"}}, {"element": "Al", "off the straight line": 0.22, "neighbours": {"Al": "1 at 2.57, 1 at 2.60, 1 at 2.72, 1 at 2.81, 1 at 2.93", "Ta": "1 at 2.66"}}], "structure": {"elements, in order": "Al24Ta8Al47Ta8", "positions": [[3.8353, 0.4269, 6.5], [9.5882, -6.9642, 7.374], [3.8353, 4.3032, 8.2481], [7.6705, 0.4269, 6.5], [5.7529, 2.365, 7.374], [7.6705, 4.3032, 8.2481], [9.5882, 5.0915, 6.5], [7.6705, 7.0296, 7.374], [1.9176, -0.3614, 8.2481], [9.5882, -4.2377, 6.5], [7.6705, -2.2996, 7.374], [9.5882, -0.3614, 8.2481], [11.5058, 0.4269, 6.5], [9.5882, 2.365, 7.374], [11.5058, 4.3032, 8.2481], [5.7529, -4.2377, 6.5], [3.8353, -2.2996, 7.374], [5.7529, -0.3614, 8.2481], [5.7529, 5.0915, 6.5], [11.5058, -2.2996, 7.374], [13.4234, -0.3614, 8.2481], [7.6705, -8.9023, 6.5], [5.7529, -6.9642, 7.374], [7.6705, -5.026, 8.2481], [3.8353, 1.5767, 9.1221], [7.6705, 1.5767, 9.1221], [9.5882, 6.2413, 9.1221], [9.5882, -3.0879, 9.1221], [11.5058, 1.5767, 9.1221], [5.7529, -3.0879, 9.1221], [5.7529, 6.2413, 9.1221], [7.6705, -7.7525, 9.1221], [9.5881, -5.8165, 10.0281], [1.9176, 0.8046, 10.8939], [3.8064, 2.7287, 11.8485], [3.22, 1.777, 14.4289], [3.9433, 4.2266, 14.7227], [5.7289, 3.5248, 9.9985], [5.7737, 0.8136, 10.8718], [7.6227, 2.774, 11.7457], [5.7885, 1.9965, 13.5533], [7.7067, 3.9488, 14.5801], [8.0017, 1.319, 15.1434], [7.6606, 8.1895, 9.9703], [7.6655, 5.4586, 10.8612], [1.9177, -1.8913, 11.7233], [7.6786, 6.6425, 13.4422], [1.9177, -0.8415, 14.3455], [9.5883, 5.8984, 15.2067], [7.6826, -1.143, 9.9893], [7.6875, -3.883, 10.8989], [9.5881, -1.9184, 11.7883], [7.6717, -2.6837, 13.4848], [9.5882, -0.8185, 14.5695], [9.5883, -3.3945, 15.2655], [9.5881, 3.5103, 9.989], [9.5881, 0.7699, 10.8529], [11.5535, 2.774, 11.7457], [9.5881, 2.0697, 13.2729], [11.4696, 3.9487, 14.5799], [11.1744, 1.319, 15.1435], [3.8452, -1.1396, 9.9703], [3.8403, -3.8705, 10.8612], [5.7652, -1.9183, 11.7212], [3.8273, -2.6868, 13.4423], [5.757, -0.9377, 14.3945], [5.6311, -3.4142, 15.2844], [11.4937, -1.143, 9.9893], [11.4888, -3.8829, 10.899], [13.4111, -1.9183, 11.7211], [11.5045, -2.6837, 13.4847], [13.4191, -0.9376, 14.3944], [5.8744, 5.915, 15.2843], [5.7769, -5.8043, 9.9985], [13.4026, 0.8136, 10.8719], [7.6992, -6.6005, 11.8484], [13.3877, 1.9964, 13.5533], [7.5624, -5.1023, 14.7231], [8.2858, -7.5518, 14.4289], [7.6069, -9.3326, 12.5746], [3.8989, -0.0035, 12.5746], [5.7701, 4.7147, 12.6396], [5.7358, -4.6145, 12.6396], [7.6792, 0.0388, 12.6588], [9.5881, 4.7257, 12.6071], [9.5881, -4.6541, 12.714], [11.497, 0.0387, 12.6587]]}}}, "across [010]": {"the hops in one period of r²SCAN's route, each in some orientation and sense": [4], "limiting hop": {"r²SCAN": 4, "PBEsol": 3, "RPBE": 4}, "migration barrier, eV": {"r²SCAN": 1.03, "PBEsol": 1.03, "RPBE": 0.92, "spread": "0.11 eV, or 11% of their mean size"}, "activation energy, with its formation, eV": {"r²SCAN": 1.3, "PBEsol": 1.37, "RPBE": 1.2, "spread": "0.17 eV, or 13% of their mean size"}, "rates": {"r²SCAN unstable mode, i THz": 2.6, "r²SCAN Vineyard prefactor from form 1, in the fixed cell, THz": 2.7, "prefactor in a method with another limiting hop or lowest form, from r²SCAN's vibrations of those, as used, THz": {"PBEsol": 10.0}, "log10 of the passages over one such saddle each way, per second, over the number of defects in the lowest form": {"100 °C": {"r²SCAN": -1.5, "PBEsol": -0.9, "RPBE": 0.0, "spread": 1.5}, "300 °C": {"r²SCAN": 3.4, "PBEsol": 3.9, "RPBE": 4.3, "spread": 0.9}, "400 °C": {"r²SCAN": 4.7, "PBEsol": 5.3, "RPBE": 5.5, "spread": 0.8}}}, "log10 of the defect's own diffusion coefficient at 300 °C, in cm²/s": {"r²SCAN": -10.3, "PBEsol": -10.4, "RPBE": -9.4}, "log10 of δD, in cm³/s": {"100 °C": {"r²SCAN": -27.6, "PBEsol": -28.7, "RPBE": -26.3, "spread": 2.4}, "300 °C": {"r²SCAN": -21.5, "PBEsol": -22.2, "RPBE": -20.6, "spread": 1.6}, "400 °C": {"r²SCAN": -19.8, "PBEsol": -20.4, "RPBE": -19.1, "spread": 1.3}}, "limiting saddle, in r²SCAN": {"moving atoms": [{"element": "Al", "neighbours": {"Al": "1 at 2.47, 1 at 2.50, 1 at 2.53, 1 at 2.87", "Ta": "1 at 2.96"}}, {"element": "Al", "off the straight line": 0.56, "neighbours": {"Al": "1 at 2.50, 1 at 2.56, 1 at 2.60", "Ta": "1 at 2.83"}}], "structure": {"elements, in order": "Al24Ta8Al47Ta8", "positions": [[3.8353, 0.4269, 6.5], [9.5882, -6.9642, 7.374], [3.8353, 4.3032, 8.2481], [7.6705, 0.4269, 6.5], [5.7529, 2.365, 7.374], [7.6705, 4.3032, 8.2481], [9.5882, 5.0915, 6.5], [7.6705, 7.0296, 7.374], [1.9176, -0.3614, 8.2481], [9.5882, -4.2377, 6.5], [7.6705, -2.2996, 7.374], [9.5882, -0.3614, 8.2481], [11.5058, 0.4269, 6.5], [9.5882, 2.365, 7.374], [11.5058, 4.3032, 8.2481], [5.7529, -4.2377, 6.5], [3.8353, -2.2996, 7.374], [5.7529, -0.3614, 8.2481], [5.7529, 5.0915, 6.5], [11.5058, -2.2996, 7.374], [13.4234, -0.3614, 8.2481], [7.6705, -8.9023, 6.5], [5.7529, -6.9642, 7.374], [7.6705, -5.026, 8.2481], [3.8353, 1.5767, 9.1221], [7.6705, 1.5767, 9.1221], [9.5882, 6.2413, 9.1221], [9.5882, -3.0879, 9.1221], [11.5058, 1.5767, 9.1221], [5.7529, -3.0879, 9.1221], [5.7529, 6.2413, 9.1221], [7.6705, -7.7525, 9.1221], [9.5929, -5.8236, 9.9873], [1.9199, 0.7681, 10.903], [3.8274, 2.7273, 11.7907], [1.9026, 2.016, 13.4626], [3.7142, 4.2101, 14.5283], [5.7405, 3.519, 9.9955], [5.7356, 0.7888, 10.8926], [7.6629, 2.7455, 11.7563], [5.6951, 1.9048, 13.5187], [7.6313, 3.6524, 14.413], [7.7827, 1.1383, 15.2027], [7.6716, 8.1764, 10.0135], [7.6612, 5.4318, 10.8965], [1.9222, -1.9169, 11.8113], [7.4439, 6.5897, 13.4261], [2.2767, 0.0851, 15.099], [9.5578, 6.9832, 14.6517], [7.6756, -1.1285, 9.9695], [7.6788, -3.8866, 10.8419], [9.5965, -1.8844, 11.6928], [7.7342, -2.6364, 13.3353], [9.61, -0.7457, 14.5694], [9.4309, -3.3796, 15.2122], [9.5875, 3.5333, 9.9984], [9.6004, 0.8107, 10.8596], [11.5237, 2.7603, 11.7452], [9.6345, 1.9911, 13.4694], [11.6057, 3.726, 14.438], [11.5329, 1.1799, 15.2406], [3.8254, -1.1492, 9.9957], [3.841, -3.8911, 10.8739], [5.7737, -1.8881, 11.7085], [4.0605, -2.7699, 13.4348], [5.8184, -0.8802, 14.4839], [6.1492, -3.4417, 15.2132], [11.507, -1.1352, 9.9603], [11.4958, -3.877, 10.8712], [13.3732, -1.8945, 11.7334], [11.4021, -2.6125, 13.4311], [13.4268, -0.6993, 14.616], [5.5125, 5.9996, 15.2006], [5.7604, -5.8078, 9.9797], [13.4374, 0.7896, 10.8825], [7.6664, -6.5961, 11.7523], [13.4676, 1.9491, 13.4842], [7.6698, -5.525, 14.5582], [7.6261, -8.0923, 15.2806], [7.6686, -9.3394, 12.6653], [3.8145, 0.0036, 12.7231], [5.6954, 4.6628, 12.6926], [5.8004, -4.6424, 12.6255], [7.7065, 0.0534, 12.6166], [9.6085, 4.7423, 12.7154], [9.5635, -4.6462, 12.6118], [11.5021, 0.05, 12.6304]]}}}}, "for reference, copper's vacancy on (111), calculated alike": {"migration barrier, eV": {"r²SCAN": 0.74, "PBEsol": 0.75, "RPBE": 0.63}, "activation energy, with its formation, eV": {"r²SCAN": 1.61, "PBEsol": 1.68, "RPBE": 1.35}}, "doubts": ["Some of these results are doubtful; see the notes after them."], "notes_on_the_results": {"doubts": ["In r²SCAN the Al adatom on (101) forms for under 0.15 eV, so in equilibrium this face wouldn't stay as it was cut."]}, "run_times": ["r²SCAN relaxation of the crystal, and its stresses in each functional, in the DFT code (4 atoms): 84 s on 16 vCPUs (AMD EPYC).", "r²SCAN relaxation of the clean face in the DFT code (11 atoms): 13 s on 16 vCPUs (AMD EPYC).", "r²SCAN relaxation, 3 runs (87 to 88 atoms): 9 to 12 s each on one H100.", "r²SCAN single point, with a search for lower electronic states, in the DFT code, 7 runs (87 to 88 atoms): 18 to 33 s each on one H100.", "PBEsol single point, with a search for lower electronic states, in the DFT code, 7 runs (87 to 88 atoms): 13 to 19 s each on one H100.", "RPBE single point, with a search for lower electronic states, in the DFT code, 7 runs (87 to 88 atoms): 13 to 17 s each on one H100.", "r²SCAN vibrations in the DFT code (88 atoms): 37 s on one H100.", "search for forms and paths on a learned potential, 2 runs (87 atoms): 171 to 191 s each on 16 vCPUs (AMD EPYC).", "r²SCAN single points on proposed structures in the DFT code, 2 runs (87 atoms): 8 to 12 s each on one H100.", "r²SCAN climbing-image elastic band in the DFT code, 5 runs (87 atoms): 19 to 32 s each on one H100.", "r²SCAN vibrations, for some of the atoms, in the DFT code, 14 runs (87 atoms): 51 to 74 s each on one H100."]}